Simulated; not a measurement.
{"property": "capture of carriers at a defect's level", "host": "monoclinic HfO₂", "formula": "HfO2", "space_group": "P2_1/c", "defect": "C on a site of O next to an interstitial F", "symbol": "C_O–F_i", "level": "(0/-1)", "lies_on": "site 2 of O's 2 kinds (3 Hf at a mean 2.08 Å in the crystal)", "method": "Every value is calculated by DFT, and not measured, in our plane-wave PAW DFT code. Each is under its method's name: the screened hybrid HSE06; DD-r²SCAN, which is r²SCAN with a share of 1/ε∞ = 0.22 of unscreened exact exchange; the middle-range hybrid HISS; or plain r²SCAN, whose gap is too narrow. The cell has 144 sites, on r²SCAN's lattice, with one mean-value k-point and smooth cutoffs centred on 510 eV (HSE06 and HISS) and 570 eV (DD-r²SCAN and r²SCAN). Each charge's start came from a search of many sites, shapes and spins in r²SCAN and HSE06, on an earlier build. HSE06 relaxed those starts. To find two states that a downhill path joins, one charge's structure is then given the other charge and relaxed. Each method relaxed both states at those spins, and followed each along the line through the minima, with closed shells kept unpolarised. Lower electronic states were searched for at both minima's structures, and not at the other points. The points take a looser SCF tolerance than the default, which moved a test's energy by under 0.2 meV. Where the carrier leaves its orbital on the defect, the difference of the two curves is extended as a straight line. Levels have Kumagai and Oba's correction (Phys. Rev. B 89, 195205), and count from that method's own band edges. The ions beyond the cell are added, as a second vibration that a point charge displaces, to the relaxation energies, Huang–Rhys factors, light, barriers and cross-sections. Cross-sections follow Alkauskas, Yan and Van de Walle (Phys. Rev. B 90, 075202), on each method's anharmonic curves. All take HSE06's electron–phonon coupling with the bands within 26 meV of the edge, uncorrected for the cell's charge, and a point charge's Sommerfeld factor at HSE06's harmonic mean mass. That analysis is by our own code. There is no spin–orbit coupling, dispersion term, vibrational entropy or narrowing of the gap by vibrations.", "lab_check": {"result": "This kind missed most of the marks that were set before it was compared with measurements. Only its levels passed. The figures are HSE06's, mostly for Si, Ge and GaN, and no gate oxide or silicon nitride was checked.", "levels": "Passed in HSE06 and DD-r²SCAN, and missed in the other two. 55 of 57 were found, and missed by 0.13 eV on average (10% of the gap), and by up to 0.67. DD-r²SCAN's missed by 0.13, HISS's by 0.18 and r²SCAN's by 0.28. Differences within a host missed by 0.14 eV, which is 90% of their mean size, though those over 0.2 eV had the right sign in 93% of pairs. The only three in oxides (Ga₂O₃ and ZnO) were all about 0.4 eV too shallow (34 to 71% of their depth). HSE06's gaps of GaN and AlN are 8% too narrow, and the other hybrids' 5 to 16% too wide. Oxides' gaps may be further off.", "relaxation_energies": "Missed. 20 were too large by 0.17 eV on average (53% of the measured mean), as an offset and not a factor, and the other hybrids' were larger still. In GaN about 0.07 eV of that comes from how the measured ones are defined. Changes within a host were good to 28%, and those over 0.1 eV had the right sign in 96% of pairs. Ten phonon energies were 37% too low, largely as they leave out the ions beyond the cell.", "light": "Missed. All 16 energies were too low, by 0.45 eV on average (17%; DD-r²SCAN's missed by 12% and HISS's by 11%) and by up to 1.3 in ZnO, though changes over 0.2 eV within a host all had the right sign. Ten widths in GaN were within 11% on average, but their order was unreliable.", "cross_sections": "Missed badly. 30 of 44 got a value. The 16 that release under three times their relaxation energy were off by a median factor of 10, and by up to 10⁵. The other 14 were off by a median factor of about 6,000, and by up to 10¹⁰ or more, nearly all too low, as were all 7 at attractive centres.", "barriers": "Missed. The cross-sections' own had a value for only 11, which missed by 0.02 eV on average, or as much as their size. Of the 16 classical barriers on the curves, 8 were under 0.1 eV, and the rest were 0.12 to 2.3 eV. So a high barrier or a small cross-section here doesn't show that the real capture is slow."}, "known_error": "A random sample, of 69 levels of 25 defects, was repeated in HSE06 in a cell about twice as large, at one k-point. In gaps over 2 eV the levels moved by 0.3% of the gap on average, the relaxation energies by 1.5% of their mean and the barriers by 5% of theirs. In narrower gaps those were 1.3%, 7% and 27%, the last mostly in a few cases. Cross-sections typically moved under twofold, but at worst by over 10⁵ (in Ge). By the later, fuller set of those repeats, about one in nine distances between the minima, and one in seven Huang–Rhys factors, moved by 10% or more. Searching 26 crossings in all coordinates changed their barriers by about 20% of their mean, and lowered 5 by over 0.1 eV. In a small cell, VASP's HSE06 repeated 172 sums of the two relaxation energies to 0.3% of their mean in the wider gaps, and to 0.5% in the narrower. In one more it ended in another electronic state, and was 55% higher. A barrier that rests on an extended curve is rough. Searching 61 defects again, with three times the random moves, found a lower state at 7 of their 183 stable charges (4%).", "definitions": "Q is the mass-weighted distance along the straight line from the higher charge's minimum (x = 0) to the lower's (x = 1). A charge's relaxation energy is its energy at the other's structure above its own minimum. Its phonon energy is from the cell's curvature along Q about that minimum, and its Huang–Rhys factor counts the phonons in its relaxation. A barrier on the curves is the least classical energy at which the two states meet, with the carrier at its band's edge. Tunnelling or a crossing off the line can make a real activation energy far lower, and a repulsive centre's field adds to it. Marcus's is (released − λ)²/4λ, for the mean relaxation energy λ, where the two are within twofold. A capture is inverted if it releases more than the final charge's relaxation energy. Light's energies are vertical ones, between the level and that band's edge. They're given where they lie in the gap and both charges keep the carrier on the defect, and don't show that it glows. A width is at half height, for a Gaussian. It takes one vibration along the line for all those in the cell, and so is narrower than they would give wherever soft and stiff ones both take part. A cross-section is for direct capture by many phonons alone, into one final structure, and is the coefficient over √(3kT/m), with the density-of-states mass. It leaves out capture through excited or hydrogen-like states, other vibrations, Auger capture and light, so a real one can be far larger. The carrier is taken to be in its band, though many oxides trap holes by themselves. A host's atom between the sites, with an empty site beside it, has sometimes just swung aside by about 1 Å, with its bonds whole. A small v is a vacancy.", "notes_with_values_in_HSE06_unless_they_name_another_method": ["In this host HSE06 traps a hole with no defect, about 0.11 eV from its band's edge. So a defect binds one only by as much as its level is deeper than that.", "Some of these results are doubtful; see the notes after them."], "band_gap_eV": {"HSE06": 5.72, "DD-r²SCAN": 6.58, "HISS": 6.58, "r²SCAN": 4.59}, "level_above_valence_band_eV": {"HSE06": 3.79, "DD-r²SCAN": 4.35, "HISS": 4.49, "r²SCAN": 3.04}, "distance_between_the_minima_u½Å": {"HSE06": 6.61, "DD-r²SCAN": 6.99, "HISS": 6.84, "r²SCAN": 6.69}, "longest_move_of_an_atom_Å": {"HSE06": 0.53, "DD-r²SCAN": 0.59, "HISS": 0.57, "r²SCAN": 0.55}, "part_of_each_relaxation_energy_from_ions_beyond_the_cell_eV": 0.28, "states": [{"charge": 0, "net_spin_μB": 1, "structure_in_HSE06": "One F lies 0.76 Å from a 3-fold site of O, with 3 Hf at 2.17 to 2.45 Å, 5 O at 2.48 to 2.71 Å and 1 C at 2.54 Å. One C lies between the sites, with 1 O at 1.44 Å and 3 Hf at 2.21 to 2.52 Å. Those two atoms are 2.54 Å apart.", "relaxation_energy_eV": {"HSE06": 1.52, "DD-r²SCAN": 1.61, "HISS": 1.65, "r²SCAN": 1.47}, "phonon_energy_meV": {"HSE06": 18, "DD-r²SCAN": 18, "HISS": 18, "r²SCAN": 18}, "Huang_Rhys_factor": {"HSE06": 73.0, "DD-r²SCAN": 77.0, "HISS": 78.0, "r²SCAN": 70.0}}, {"charge": -1, "net_spin_μB": 0, "structure_in_HSE06": "One F lies between the sites, with 3 Hf at 2.16 to 2.61 Å, 5 O at 2.39 to 2.76 Å and 1 C at 2.42 Å. One C lies between the sites, with 1 O at 1.55 Å and 4 Hf at 2.17 to 2.47 Å. A 3-fold site of O is empty, 1.12 Å from the F and 1.31 Å from the C. Those two atoms are 2.42 Å apart.", "relaxation_energy_eV": {"HSE06": 1.5, "DD-r²SCAN": 1.6, "HISS": 1.66, "r²SCAN": 1.4}, "phonon_energy_meV": {"HSE06": 23, "DD-r²SCAN": 24, "HISS": 25, "r²SCAN": 23}, "Huang_Rhys_factor": {"HSE06": 56.0, "DD-r²SCAN": 57.0, "HISS": 59.0, "r²SCAN": 52.0}}], "electron_capture": {"reaction": "C_O–F_i(0) + e⁻ → C_O–F_i(-1)", "centre": "neutral", "energy_released_eV": {"HSE06": 1.93, "DD-r²SCAN": 2.23, "HISS": 2.08, "r²SCAN": 1.54}, "barrier_on_the_curves_eV": {"HSE06": 0.07, "HISS": 0.07, "r²SCAN": 0.01}, "Marcus's_barrier_eV": {"HSE06": 0.03, "DD-r²SCAN": 0.06, "HISS": 0.03, "r²SCAN": 0.0}, "emitted_light_eV": {"HSE06": 0.43, "DD-r²SCAN": 0.63, "HISS": 0.42, "r²SCAN": 0.14}, "its_width_at_0_K_eV": {"DD-r²SCAN": 0.42}, "absorbed_light_that_frees_the_carrier_eV": {"HSE06": 3.45, "DD-r²SCAN": 3.84, "HISS": 3.73, "r²SCAN": 3.01}, "doubts_on_the_cross_section": "With the coupling at C_O–F_i(0) instead, HSE06 gives 3.7e-16 cm². A value over 2.7e-14 cm² passes what s-wave scattering allows at 300 K, so it only shows that the capture is very fast.", "direct_multiphonon_cross_section_at_300_K_cm²": {"HSE06": 6.9e-15, "DD-r²SCAN": 8.3e-16, "HISS": 7.4e-15, "r²SCAN": 3.5e-14}, "its_range_among_the_hybrids_in_decades": 1.0, "in_HSE06": {"coupling_eV_per_u½Å": 0.018, "coupling_taken_at": "C_O–F_i(-1)", "Sommerfeld_factor_at_300_K": 1.0, "coefficient_at_300_K_cm³_per_s": 6.5e-08, "cross_section_cm²": {"150 K": 6.8e-15, "450 K": 7.5e-15}, "its_activation_energy_near_300_K_eV": 0.0}}, "hole_capture": {"reaction": "C_O–F_i(-1) + h⁺ → C_O–F_i(0)", "centre": "attractive", "energy_released_eV": {"HSE06": 3.79, "DD-r²SCAN": 4.35, "HISS": 4.49, "r²SCAN": 3.04}, "barrier_rests_on_an_extended_curve_in": "HSE06 and r²SCAN", "barrier_on_the_curves_eV": {"DD-r²SCAN": "not found, as too few points count", "HISS": "not found, as too few points count"}, "Marcus's_barrier_eV": {"HSE06": 0.86, "DD-r²SCAN": 1.18, "HISS": 1.22, "r²SCAN": 0.45}, "emitted_light_eV": {"HSE06": 2.27, "DD-r²SCAN": 2.74, "HISS": 2.84, "r²SCAN": 1.57}, "its_width_at_0_K_eV": {"HSE06": 0.46, "DD-r²SCAN": 0.47, "HISS": 0.48, "r²SCAN": 0.45}, "absorbed_light_that_frees_the_carrier_eV": {"HSE06": 5.29, "DD-r²SCAN": 5.95, "HISS": 6.15, "r²SCAN": 4.44}, "doubts_on_the_cross_section": "An attractive centre often captures much faster through its hydrogen-like states.", "direct_multiphonon_cross_section_at_300_K_cm²": {"HSE06": "under 1e-24", "r²SCAN": 4.1e-20}, "in_HSE06": {"coupling_eV_per_u½Å": 0.016, "coupling_taken_at": "C_O–F_i(0)", "Sommerfeld_factor_at_300_K": 15.0}}, "agreement_between_methods": {"the_level_lies": {"in the gap's upper half": "HSE06, DD-r²SCAN, HISS and r²SCAN"}, "the_lower_barrier_on_the_curves_is": {"the electron's": "HSE06 and r²SCAN"}, "the_electron's_capture_is": {"inverted": "HSE06, DD-r²SCAN, HISS and r²SCAN"}, "the_hole's_capture_is": {"inverted": "HSE06, DD-r²SCAN, HISS and r²SCAN"}, "range_of_λ_among_the_hybrids_as_percent_of_its_mean": 9}, "atoms_in_HSE06": {"orbital_that_takes_the_carrier": "By Löwdin's projections at x = 0.4 and one k-point, which can make like atoms differ, it has 49% on C1 (mostly p), 10% on Hf2 (mostly d), 8% on Hf4 (mostly d), 8% on O1 (mostly p) and 7% on Hf1 (mostly d), and 1% on the half of the atoms that is furthest from the defect.", "bonds_and_near_distances_that_change_most_Å_from_0_to_-1": ["Hf2–C1 3.149 → 2.308", "Hf2–O9 2.175 → 2.645", "Hf5–F1 3.055 → 2.613", "Hf4–F1 2.454 → 2.871", "Hf3–C1 2.214 → 2.472", "Hf1–C1 2.524 → 2.309"], "columns": "atom | place at x = 0, in Å from the defect's middle | move to x = 1, in Å | moments at x = 0 and 1, in μB | Bader charges likewise", "nearest_atoms": ["F1 | -0.31 -0.78 0.96 | -0.11 -0.06 0.39 | 0.02 0.00 | -0.83 -0.82", "C1 | 0.31 0.78 -0.96 | 0.07 -0.34 0.40 | 0.54 0.00 | -0.55 -1.01", "O1 | 0.53 0.33 -2.30 | -0.07 0.14 0.20 | 0.12 0.00 | -1.25 -1.25", "Hf1 | -1.15 1.22 1.06 | 0.05 -0.02 -0.01 | 0.03 0.00 | 2.77 2.70", "Hf2 | 1.77 -1.46 0.71 | -0.20 0.21 -0.23 | 0.04 0.00 | 2.77 2.67", "Hf3 | 2.15 1.61 -1.87 | 0.01 -0.01 0.05 | 0.01 0.00 | 2.67 2.71", "Hf4 | -0.87 -1.06 -1.42 | -0.04 0.02 -0.06 | 0.07 0.00 | 2.66 2.62", "O2 | 0.63 -3.03 1.39 | 0.03 0.02 -0.05 | 0.00 0.00 | -1.35 -1.36", "O3 | -0.46 0.60 3.04 | -0.05 0.11 0.12 | 0.00 0.00 | -1.35 -1.35", "O4 | -2.39 0.09 -0.45 | -0.02 0.00 -0.03 | 0.01 0.00 | -1.41 -1.41", "O5 | -1.86 -2.56 -0.28 | 0.01 0.03 0.00 | 0.00 0.00 | -1.40 -1.41", "O6 | 1.11 3.33 -1.30 | -0.08 -0.13 0.07 | 0.02 0.00 | -1.35 -1.36", "O7 | 0.91 -2.05 -1.10 | -0.06 -0.09 -0.14 | 0.01 0.00 | -1.37 -1.36", "O8 | 2.90 0.09 -0.50 | 0.10 0.02 -0.03 | 0.02 0.00 | -1.40 -1.39", "Hf5 | -1.60 -0.96 3.72 | 0.03 0.02 -0.03 | 0.00 0.00 | 2.77 2.77", "O9 | 2.86 -2.44 2.32 | 0.06 -0.05 0.07 | 0.00 0.00 | -1.40 -1.40"]}, "curves_in_HSE06": {"columns": "x | Q in u½Å | the cell's energy in eV above its own minimum, of C_O–F_i(0) | of C_O–F_i(-1). Brackets mark a point that the curve leaves out, as one charge's electrons are changing their state there or before it, and a dash one that wasn't obtained.", "points": ["-0.92 | -6.06 | 2.659 | (4.471)", "-0.73 | -4.82 | 1.456 | (3.298)", "-0.53 | -3.50 | 0.655 | 2.465", "-0.32 | -2.10 | 0.201 | 1.867", "0.00 | 0.00 | 0.000 | 1.214", "0.20 | 1.32 | 0.058 | 0.868", "0.40 | 2.64 | 0.214 | 0.557", "0.60 | 3.97 | 0.452 | 0.290", "0.80 | 5.29 | 0.778 | 0.087", "1.00 | 6.61 | 1.233 | 0.000", "1.27 | 8.38 | (2.217) | 0.264", "1.39 | 9.17 | – | 0.642", "1.53 | 10.13 | – | 1.456", "1.66 | 10.99 | – | 2.662"]}, "host_crystal": {"primitive_cell_Å": ["5.1136 0.0000 -0.0068", "0.0000 5.1816 0.0000", "-0.8647 0.0000 5.2237"], "supercell_matrix": [[-1, 2, -1], [1, 2, 1], [2, -1, -1]], "nearest_image_Å": 12.4, "means_over_directions_in_r²SCAN": {"optical_permittivity": 4.55, "static_permittivity": 17.6, "mean_longitudinal_optical_phonon_meV": 83}, "masses_of_one_band_and_valley_in_HSE06": {"electron": {"density_of_states": 1.6, "harmonic_mean": 1.3}, "hole": {"density_of_states": 3.1, "harmonic_mean": 2.7}}}, "notes_on_the_results": {"notes_with_values_in_HSE06_unless_they_name_another_method": ["In C_O–F_i(0), C has left its site.", "The search for starts, in HSE06 or r²SCAN, met a state well under its own lowest C_O–F_i(0), at this charge or another, in which the host had rearranged further or another defect had formed. That state wasn't taken as a start.", "This C_O–F_i(-1) lies 0.35 eV above the lowest that was found at that charge, which lies on site 1 of O's 2 kinds (4 Hf at a mean 2.20 Å in the crystal). The level between the two charges' lowest states, which needs a change of site, is at 3.44 eV from the valence band's edge.", "In C_O–F_i(-1), C has left its site."]}, "run_times": ["HSE06 relaxation and search for lower electronic states in our DFT code, 4 runs (145 atoms): 34 to 40 s each on one H100.", "HSE06 in our DFT code: both charges' relaxations, the points of both curves, and the searches for lower electronic states (145 atoms): 263 s on one H100.", "HSE06 relaxation of the perfect supercell, and band edges in the primitive cell, in our DFT code (144 atoms): 19 s on one H200.", "HSE06 electron–phonon couplings with the band edges in our DFT code (145 atoms): 176 s on one H100.", "DD-r²SCAN in our DFT code: both charges' relaxations, the points of both curves, and the searches for lower electronic states (145 atoms): 384 s on one H100.", "DD-r²SCAN relaxation of the perfect supercell, and band edges in the primitive cell, in our DFT code (144 atoms): 26 s on one H200.", "HISS in our DFT code: both charges' relaxations, the points of both curves, and the searches for lower electronic states (145 atoms): 404 s on one H100.", "HISS relaxation of the perfect supercell, and band edges in the primitive cell, in our DFT code (144 atoms): 49 s on one H200.", "r²SCAN in our DFT code: both charges' relaxations, the points of both curves, and the searches for lower electronic states (145 atoms): 1,499 s on 32 vCPUs (Intel Xeon 6975P-C).", "r²SCAN relaxation of the perfect supercell, and band edges in the primitive cell, in our DFT code (144 atoms): 21 s on 32 vCPUs (AMD EPYC)."]}